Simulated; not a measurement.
{"formula": "Ni2InSi", "space_group": "P6_3/mmc", "property": "Bader charges", "method": {"name": "r²SCAN, with Bader's analysis of the density", "program": "our DFT code", "known_error": "In our tests on over 100 crystals, our DFT code's and VASP's mean charges of an element differed by 0.01 e in the median, and by about 0.3 e at most, in perchlorates, where our DFT code's match a calculation with all the electrons."}, "notes": ["A Bader charge is not an oxidation state: in a salt it's usually smaller, and in an alloy it also counts how the atoms share the space.", "Our own script averages the atoms' charges, and gives any maximum of the density on a bond between two like atoms of a non-metal or metalloid to those atoms.", "Electrons between the atoms, as in an electride, count as an atom's unless the density has a maximum there."], "structure": {"cell": {"a": 3.891, "c": 8.375}, "sites": [["Ni", "4f", "1/3", "2/3", 0.5743], ["In", "2c", "1/3", "2/3", 0.25], ["Si", "2a", 0, 0, 0]], "relaxed_in": "r²SCAN", "starting_structure": "a calculated one from the Alexandria database"}, "values": {"mean_charges_e": {"Ni": -0.47, "In": 0.67, "Si": 0.27}, "mean_basin_volumes_Å3": {"Ni": 12.7, "In": 16.1, "Si": 13.3}}, "ground_state": {"method": "r²SCAN", "program": "our DFT code", "energy_above_hull_meV_per_atom": 53, "magnetic_order": "none"}, "run_times": {"this_property": ["Our DFT code, r²SCAN single point with Bader charges (8 atoms, 1,014 k-points): 38 s on 4 vCPUs (Intel Xeon)."]}}